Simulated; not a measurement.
{"formula": "Ag4ZnGa7", "space_group": "P-3m1", "property": "Bader charges", "method": {"name": "r²SCAN, with Bader's analysis of the density", "program": "our DFT code", "known_error": "In our tests on over 100 crystals, our DFT code's and VASP's mean charges of an element differed by 0.01 e in the median, and by about 0.3 e at most, in perchlorates, where our DFT code's match a calculation with all the electrons."}, "notes": ["Sites are numbered by element in the order of the structure's list, and are given only where an element's atoms differ by 0.05 e or more.", "A Bader charge is not an oxidation state: in a salt it's usually smaller, and in an alloy it also counts how the atoms share the space.", "Our own script averages the atoms' charges, and gives any maximum of the density on a bond between two like atoms of a non-metal or metalloid to those atoms.", "Electrons between the atoms, as in an electride, count as an atom's unless the density has a maximum there."], "values": {"mean_charges_e": {"Ag": -0.17, "Zn": 0.06, "Ga": 0.09}, "charges_of_unlike_sites_e": {"Ga1": 0.16, "Ga2": 0.08, "Ga3": 0.09, "Ga4": 0.06}, "mean_basin_volumes_Å3": {"Ag": 18.1, "Zn": 15.2, "Ga": 16.5}}, "structure": {"cell": {"a": 3.03, "c": 25.569}, "sites": [["Ag", "2d", "1/3", "2/3", 0.1636], ["Ag", "2d", "1/3", "2/3", 0.4148], ["Zn", "1a", 0, 0, 0], ["Ga", "1b", 0, 0, 0.5], ["Ga", "2c", 0, 0, 0.2474], ["Ga", "2d", "1/3", "2/3", 0.6691], ["Ga", "2d", "1/3", "2/3", 0.9204]], "relaxed_in": "r²SCAN", "starting_structure": "a calculated one from the Alexandria database"}, "ground_state": {"method": "r²SCAN", "program": "our DFT code", "energy_above_hull_meV_per_atom": 65, "magnetic_order": "none"}, "run_times": {"this_property": ["Our DFT code, r²SCAN single point with Bader charges (12 atoms, 512 k-points): 35 s on 4 vCPUs (AMD EPYC)."]}}